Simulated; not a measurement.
{"formula": "C10H10N2NiS8", "space_group": "P2_1/c", "property": "relaxed structure and formation energy", "method": {"name": "r²SCAN+rVV10", "program": "dft", "known_error": "On molecular and organic crystals with hydrogen in our tests, none with a Hubbard U, it put 14 formation energies 0.1 eV per atom below their measured enthalpies, and made volumes 5% too small, on average. Its competing phases and elements may have used any of our builds. Put on one zero, their energies agreed within 0.13 meV per atom in nine of ten, but about one magnetic run in fifty ended in another state."}, "notes": ["The hull is built from a list of measured and predicted phases of these elements, in the same method. Most of those were relaxed by a learned potential and then loosely by DFT, which in a few left the potential's cell as it was.", "In our tests the cohesive energies of 22 transition metals missed by 0.4 eV per atom on average, and a compound carries its elements' errors in proportion.", "The formation energy leaves out zero-point energy, which matters with so much hydrogen.", "The cohesive energy is relative to free atoms, and not to free molecules.", "An organic compound can lie far above the hull and still keep, since its bonds change only over high barriers.", "The groups are judged by their atoms' distances, and leave out bonds to metals.", "A label such as H1 counts that element's sites, in the structure's order.", "Our list of phases has no other structure of this formula, so none was compared."], "caution": "Some of these results are doubtful; see the notes after them.", "structure": {"cell": {"a": 7.271, "b": 21.245, "c": 5.621, "beta": 110.44}, "sites": [["N", "4e", 0.0618, 0.1268, 0.4237], ["H", "4e", 0.2572, 0.1529, 0.2518], ["H", "4e", 0.2647, 0.2359, 0.5728], ["H", "4e", 0.346, 0.0966, 0.4987], ["H", "4e", 0.3544, 0.1802, 0.8203], ["H", "4e", 0.5022, 0.2023, 0.6428], ["Ni", "2a", 0, 0, 0], ["C", "4e", 0.0185, 0.088, 0.5921], ["C", "4e", 0.0974, 0.654, 0.2564], ["C", "4e", 0.1819, 0.5832, 0.9519], ["C", "4e", 0.2639, 0.1405, 0.4428], ["C", "4e", 0.3516, 0.1931, 0.631], ["S", "4e", 0.0971, 0.7019, 0.486], ["S", "4e", 0.1846, 0.0482, 0.8343], ["S", "4e", 0.2654, 0.5376, 0.7656], ["S", "4e", 0.3121, 0.6291, 0.2091]], "relaxed_in": "r²SCAN+rVV10", "before_relaxation": {"source": "a measured one from the Crystallography Open Database", "space_group": "P2_1/c", "cell": {"a": 7.372, "b": 21.743, "c": 5.667, "beta": 110.89}, "sites": [["N", "4e", 0.0629, 0.1255, 0.4329], ["H", "4e", 0.2671, 0.1505, 0.2922], ["H", "4e", 0.2723, 0.2273, 0.5818], ["H", "4e", 0.3433, 0.1027, 0.5133], ["H", "4e", 0.3474, 0.1796, 0.8029], ["H", "4e", 0.4796, 0.1984, 0.651], ["Ni", "2a", 0, 0, 0], ["C", "4e", 0.0195, 0.0868, 0.5981], ["C", "4e", 0.0943, 0.6523, 0.2473], ["C", "4e", 0.1781, 0.5822, 0.9488], ["C", "4e", 0.2643, 0.1392, 0.4565], ["C", "4e", 0.3485, 0.1908, 0.6396], ["S", "4e", 0.0948, 0.6993, 0.4738], ["S", "4e", 0.185, 0.0476, 0.8387], ["S", "4e", 0.2638, 0.5376, 0.7687], ["S", "4e", 0.3072, 0.6275, 0.2051]]}}, "values": {"formation_energy_eV_per_atom": -0.02, "energy_above_hull_meV_per_atom": 190, "cohesive_energy_eV_per_atom": 4.52, "band_gap_eV": 0.18, "gap_is_direct": false, "least_direct_gap_eV": 0.45, "density_g_per_cm3": 1.93, "volume_Å3_per_atom": 13.12, "magnetic_order": "none", "covalent_groups_of_non_metals_per_formula_unit": {"C5H5NS4": 2}, "dimensions_of_bonding": 0, "is_polar": false, "nearest_neighbours_Å": {"H–C": 1.09, "N–C": 1.37, "C–C": 1.39, "C–S": 1.64, "Ni–S": 2.14}, "neighbours": {"N": "3 C (2 at 1.37 and 1 at 1.47 Å)", "H1, H2, H3, H4 and H5": "1 C at 1.09 Å", "Ni": "4 S at 2.14 Å [NiS₄ square, angles 86 to 94°]", "C1": "1 N at 1.37 Å, 1 C at 1.39 Å (N–C–C 114°) and 1 S at 1.70 Å", "C2": "1 N at 1.37 Å and 2 S at 1.64 and 1.75 Å", "C3": "1 C at 1.39 Å and 2 S at 1.69 and 1.73 Å", "C4": "2 H at 1.09 Å (109° apart), 1 N at 1.47 Å and 1 C at 1.52 Å (N–C–C 111°)", "C5": "3 H at 1.09 Å and 1 C at 1.52 Å", "S1": "1 C at 1.64 Å", "S2 and S3": "1 C at 1.69 to 1.70 Å and 1 Ni at 2.14 Å (C–S–Ni 102°)", "S4": "2 C at 1.73 and 1.75 Å (92° apart)"}, "lowest_mixture_of_other_formulas": [{"formula": "(NH4)2S5", "space_group": "P2_1/c", "share_of_atoms": 0.484, "formation_energy_eV_per_atom": -0.3, "structure_is_from": "the Materials Project"}, {"formula": "C", "share_of_atoms": 0.306}, {"formula": "NiS2", "space_group": "Pa-3", "share_of_atoms": 0.097, "formation_energy_eV_per_atom": -0.46, "structure_is_from": "the Materials Project"}, {"formula": "CH4", "space_group": "I-43m", "share_of_atoms": 0.081, "formation_energy_eV_per_atom": -0.258, "structure_is_from": "the Materials Project"}, {"formula": "S", "share_of_atoms": 0.032}], "energy_above_that_mixture_meV_per_atom": 190}, "measured": ["Measured at an unlisted temperature: a = 7.372 Å, b = 21.743 Å, c = 5.667 Å and β = 110.89° (Filatre-Furcate et al., Inorganic chemistry, 2014; COD 4340584). The relaxed volume is 4.1% smaller. In the measured cell, the relaxed fractional coordinates put every atom but H within 0.09 Å of its measured place, and every H within 0.22 Å. A measured place of H is often rough, above all where it was found with X-rays, which hardly see H and put it too near the atom that it is bonded to."], "notes_on_the_results": {"notes": ["DFT reaches this structure both by itself and after a learned potential has taken the relaxation's first steps. No distortion of lower symmetry was looked for, except any that an order of spins or orbitals brings, so the crystal may be unstable against one.", "With a gap as narrow as this crystal's, r²SCAN+rVV10 can put the wrong valley lowest, as it does in Ge.", "The strongest bonds, judged by their lengths, form separate NiC₁₀N₂H₁₀S₈ groups, and the shortest contact between those is H–H at 2.50 Å. Between atoms other than H it is C–S at 3.42 Å.", "The formation energy is relative to N₂ molecules, H₂ molecules, ferromagnetic fcc Ni, graphite and orthorhombic S₈.", "No lower state came from starting with parallel spins.", "The band gap is indirect, from Γ to the zone-boundary point k = (0.5, 0, −0.5). The least direct gap lies at Γ. Here k is in the reciprocal axes of the conventional cell.", "In r²SCAN+rVV10, a gap as narrow as this crystal's is often half the real one, or less."]}, "run_times": {"relaxation_and_ground_state": ["The learned potential PET-OMat, first guess at the structure, which DFT may not use (62 atoms): 24 s on 4 vCPUs (AMD EPYC).", "r²SCAN+rVV10 single point, 7 runs (62 atoms): from 11 s (20 k-points, light settings) to 25 s (80 k-points) on 16 vCPUs (AMD EPYC), summing to 2.1 min.", "r²SCAN+rVV10 relaxation, 5 runs (62 atoms): from 18 s (24 k-points, 2 steps) to 48 s (20 k-points, 13 steps) on 16 vCPUs (AMD EPYC), summing to 2.3 min.", "r²SCAN+rVV10 single point with band energies, 3 runs (62 atoms, 30 k-points): from 18 s (bands at 10 k-points) to 34 s (bands at 79 k-points) on 16 vCPUs (AMD EPYC), summing to 70 s.", "Together these used 90 vCPU-minutes."]}}